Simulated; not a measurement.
{"formula": "Y2Ge2O7", "space_group": "P-1", "property": "refractive index and optical absorption", "method": {"name": "r²SCAN by independent particles, moved to HSE06's gap, without excitons, local fields, phonons or spin–orbit coupling", "program": "dft", "known_error": "In our tests on 54 crystals with direct gaps over 1.2 eV, it missed the refractive index measured below the gap by 3% on average, while Abbe numbers were about a quarter too high, and absorption near the edge was often only half the measured."}, "notes": ["The remaining notes are on the crystal's structure and ground state.", "The gap in r²SCAN is typically 20 to 30% too narrow, by our tests."], "values": {"refractive_index_at_long_wavelengths": 1.84, "electronic_permittivity": 3.37, "refractive_index_at_589_nm": 1.86, "refractive_index_at_589_nm_by_polarisation": {"at 31° from c": 1.85, "at 25° from a": 1.86, "at 41° from b": 1.87}, "birefringence_at_long_wavelengths": 0.023, "birefringence_at_589_nm": 0.024, "abbe_number": 50, "onset_of_direct_absorption_at_1_per_μm_eV": 5.63, "onset_above_band_gap_eV": 0.25, "onset_of_direct_absorption_at_10_per_μm_eV": 6.58, "direct_absorption_at_589_nm_per_μm": 0, "efficiency_of_an_ideal_solar_cell_0.5_μm_thick_by_direct_absorption_percent": 0.0}, "measured": ["Measured on Y2Ge2O7 (P41212): refractive index 1.84."], "structure": {"cell": {"a": 6.802, "b": 6.848, "c": 12.171, "alpha": 94.57, "beta": 90.49, "gamma": 92.72}, "sites": [["Y", "2i", 0.0434, 0.1449, 0.3592], ["Y", "2i", 0.1892, 0.6722, 0.8841], ["Y", "2i", 0.261, 0.3438, 0.6303], ["Y", "2i", 0.3157, 0.0396, 0.1128], ["Ge", "2i", 0.1572, 0.1569, 0.8857], ["Ge", "2i", 0.2513, 0.6418, 0.4084], ["Ge", "2i", 0.306, 0.514, 0.1657], ["Ge", "2i", 0.4222, 0.8426, 0.6303], ["O", "2i", 0.0112, 0.0013, 0.1911], ["O", "2i", 0.0627, 0.8042, 0.4161], ["O", "2i", 0.0862, 0.2246, 0.0197], ["O", "2i", 0.0962, 0.4076, 0.225], ["O", "2i", 0.1798, 0.417, 0.456], ["O", "2i", 0.2287, 0.3564, 0.8156], ["O", "2i", 0.2511, 0.6771, 0.6871], ["O", "2i", 0.2587, 0.0257, 0.6164], ["O", "2i", 0.2703, 0.6974, 0.0775], ["O", "2i", 0.3437, 0.9928, 0.9145], ["O", "2i", 0.3582, 0.0888, 0.3039], ["O", "2i", 0.4118, 0.6325, 0.2941], ["O", "2i", 0.4595, 0.7294, 0.4956], ["O", "2i", 0.4694, 0.3389, 0.1204]], "relaxed_in": "r²SCAN", "starting_structure": "a calculated one from the Alexandria database"}, "ground_state": {"method": "r²SCAN", "program": "dft", "energy_above_hull_meV_per_atom": 30, "magnetic_order": "none"}, "notes_on_the_results": {"notes": ["Every transition is moved up by 1.09 eV, which makes the least direct gap 5.52 eV, as in HSE06. The band gap in HSE06 is 5.37 eV, and without phonons nothing is absorbed between the two.", "The transition across r²SCAN's least direct gap, at Γ, is weak: its Kane energy 2|p|²/m is 0.88 eV, as a mean over polarisations. The first transition at that point whose mean Kane energy is 1 eV or more lies 0.33 eV higher.", "Some polarisation reaches 1 per μm at 5.53 eV, and at 5.85 eV all of them do, a spread of 0.31 eV. The first polarisation lies at 43° from c and the last at 42° from b, 89° apart.", "Up to 13 eV, the mean ε₂, smoothed by 0.1 eV, has peaks of 4.4 at 9.1 eV and 4.3 at 11.4 eV.", "The onsets share the error of HSE06's gap. In our tests on crystals other than halides to which it gave 4 to 6 eV, HSE06 missed 14 measured band gaps by 0.4 eV on average, nearly always too narrow, and 28 edges of absorption by as much, either way.", "The remaining notes are on the crystal's structure and ground state.", "The crystal lies 30 meV per atom above another structure of this formula, one from the Materials Project in space group Fd-3m.", "Another structure of this formula, a measured one (COD 2016209) in space group P4_32_12, lies 22 meV per atom below the crystal."]}, "run_times": {"this_property": ["HSE06 single point with band energies (44 atoms, 12 k-points, bands at 6 k-points): 51 s on 16 vCPUs (AMD EPYC).", "r²SCAN single point with independent-particle optics (44 atoms, 32 k-points, 16-point k-mesh for the optics, 348 bands, k·p interpolation between the k-points): 95 s on 16 vCPUs (AMD EPYC).", "r²SCAN single point with independent-particle optics (44 atoms, 32 k-points, 1 k-point for the optics, 113 empty bands): 32 s on 16 vCPUs (AMD EPYC).", "Together these used 47 vCPU-minutes."]}}